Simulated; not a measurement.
{"formula": "La3O4At", "space_group": "P4/mmm", "property": "refractive index and optical absorption", "method": {"name": "r²SCAN with spin–orbit coupling, by independent particles, with the shift that would give HSE06's gap without the coupling, and without excitons, local fields or phonons", "program": "dft", "known_error": "In our tests it missed 15 measured gaps of compounds of Tl, Pb or Bi by 0.4 eV on average, mostly too low, and eight refractive indices were 4% too high."}, "notes": ["Each transition is smeared by 0.1 eV, which limits how well an onset is placed.", "r²SCAN misplaces the f levels of La, so the transitions from or to them are unreliable.", "The remaining notes are on the crystal's structure and ground state.", "Nearly all the compounds of At from which the hull is built are copies of like elements' compounds, so a missing competing phase is likelier than usual.", "Spin–orbit coupling, left out unless a result names it, is strong in At. In our r²SCAN tests it raised four astatides' formation energies by 0.2 eV per At atom, lowered KAtF₄'s by as much, and narrowed the astatides' gaps by up to 0.9 eV.", "The gap in r²SCAN is typically 20 to 30% too narrow, by our tests.", "With spin–orbit coupling a gap in r²SCAN is usually too narrow, so it needn't be nearer the real one than the gap without."], "structure": {"cell": {"a": 4.161, "c": 9.948}, "sites": [["La", "1a", 0, 0, 0], ["La", "2h", 0.5, 0.5, 0.2487], ["O", "4i", 0, 0.5, 0.1481], ["At", "1b", 0, 0, 0.5]], "relaxed_in": "r²SCAN", "starting_structure": "a guess, made by putting other elements into another crystal's structure, with its cell estimated from like compounds, by learned potentials and a fit to DFT's volumes"}, "values": {"refractive_index_at_long_wavelengths": 2.13, "electronic_permittivity": 4.55, "refractive_index_at_589_nm": 2.21, "refractive_index_at_589_nm_by_polarisation": {"across c": 2.25, "along c": 2.11}, "birefringence_at_long_wavelengths": 0.12, "birefringence_at_589_nm": 0.145, "abbe_number": 21, "onset_of_direct_absorption_at_1_per_μm_eV": 3.55, "onset_above_band_gap_eV": 0.26, "onset_of_direct_absorption_at_10_per_μm_eV": 4.54, "direct_absorption_at_589_nm_per_μm": 0, "efficiency_of_an_ideal_solar_cell_0.5_μm_thick_by_direct_absorption_percent": 1.0}, "ground_state": {"method": "r²SCAN", "program": "dft", "energy_above_hull_meV_per_atom": 0, "magnetic_order": "none"}, "notes_on_the_results": {"notes": ["Every transition is moved up by 0.59 eV, which without the coupling would make the least direct gap 3.93 eV, as in HSE06. The coupling narrows r²SCAN's least direct gap by 0.39 eV, to 2.96 eV, which the shift makes 3.55 eV. It narrows r²SCAN's band gap by 0.56 eV, and the same change turns the 3.84 eV in HSE06 into 3.28 eV.", "Some polarisation reaches 1 per μm at 3.55 eV, and at 4.70 eV all of them do, a spread of 1.15 eV. By axis, it is first reached at 3.55 eV across c and 4.70 eV along c.", "Up to 11 eV, the mean ε₂, smoothed by 0.1 eV, has peaks of 6.8 at 6.2 eV and 6.4 at 9.7 eV.", "Without the coupling, by the same functional and shift, absorption would reach 1 per μm at 4.14 eV, which is 0.30 eV above its band gap of 3.84 eV; the spread between polarisations would be 0.86 eV; the index at 589 nm would be 2.18; the Abbe number would be 24.2; a film's efficiency would be 0.0%.", "HSE06's own gap with the coupling is 3.08 eV, where this spectrum takes 3.28."]}, "run_times": {"this_property": ["r²SCAN single point (8 atoms, 64 k-points): 7 s on 4 vCPUs (Intel Xeon).", "HSE06 single point with band energies (8 atoms, 36 k-points, bands at 5 k-points): 18 s on 16 vCPUs (Intel Xeon).", "r²SCAN+SOC single point with band energies (8 atoms, 64 k-points, with a search for the band edges over many further k-points): 77 s on 16 vCPUs (Intel Xeon).", "r²SCAN+SOC single point with independent-particle optics (8 atoms, 147 k-points, 18,375-point k-mesh for the optics, 140 empty bands): 60 min on 32 vCPUs (Intel Xeon).", "r²SCAN single point with independent-particle optics (8 atoms, 147 k-points, 18,375-point k-mesh for the optics, 70 empty bands): 4.2 min on 16 vCPUs (Intel Xeon).", "r²SCAN single point with independent-particle optics (8 atoms, 100 k-points, 70 empty bands, k·p interpolation between the k-points): 6.2 min on 4 vCPUs (Intel Xeon).", "Together these used 34 vCPU-hours."]}}